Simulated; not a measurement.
{"material": "amorphous SiO₂/largely crystalline HfO₂ with an oxide layer of 50% Ge and 50% Sr", "family": "dipole layers between amorphous silica and largely crystalline hafnia", "design": {"dopant": "Ge", "codopant": "Sr", "share": 50}, "added_cations_1e14_per_cm2": {"Ge": 3.63, "Sr": 3.63}, "method": "Learned potentials made this structure. NEP89 quenched the two films, and PET-MAD relaxed them, and then, with every mass set to 25 u, melted the middle of the stack at 5000 K, held it at 3200 K for 4.5 ps, cooled it to 1400 K in 9 ps and then to 100 K, and relaxed it. r²SCAN at 500 eV (PAW, Γ point, dipole correction) then relaxed it for up to 12 steps, towards 0.12 eV/Å. Atoms tagged 0 stayed where the potentials put them, and those tagged 2 moved as one body. The undoped stacks' and crystalline oxides' values were calculated beforehand in the DFT code, with the same PAW files. A threshold shift is the vacuum step of a blank, which is the same stack with a layer of HfO₂, less this stack's.", "check_against_measurements": "This method missed its check: for six elements, differences between mean shifts were 0.32 V off, where 0.25 was allowed and predicting no change gives 0.44. That supports a large change's direction, and not its size. The other quantities are unchecked. No measured shift was compared for Ge. Measured with Sr alone, in other stacks: the most negative of five caps of unknown dose (Kirsch et al., Applied Physics Letters, 2008), whose shifts were 0.25 to 0.6 V in size (Sivasubramani et al., VLSI Symposium 2007).", "limits": "There is no silicon channel, gate metal or fixed charge, and the layer was put at the interface by hand. The potentials have no explicit long-range electrostatics. PET-MAD's energies favour large dipoles more than r²SCAN's do, so it probably exaggerates differences between layers. The slab's free faces can set its gap. The melt's height is fixed by an assumed volume for each oxide, which the added thickness mostly repeats.", "note": "This is one small glass. Its step scatters from glass to glass by 0.6 to 1.2 V, depending on the layer, so only the mean of many is a prediction. A state's shares are as the DFT code divides it among the atoms, and another division would give other shares.", "zero_of_the_shifts": "The blank only adds HfO₂ to HfO₂, which should shift nothing, yet its vacuum step lies 0.26 ± 0.05 V from that of the stack with no layer, for an unknown cause. So the zero of these shifts is unsure by about that much, and those from the blank were mostly more negative than the measured ones.", "threshold_shift_of_all_cells_V": {"mean": -0.64, "standard_error": 0.074, "cells": 128, "mean_from_the_stack_with_no_layer": -0.375}, "r2SCAN": {"vacuum_step_hafnia_less_silica_eV": -1.025, "slab_gap_eV": 4.329, "highest_filled_state_shares": {"O": 0.94, "Si": 0.01, "Hf": 0.02, "Ge": 0.01, "Sr": 0.01}, "lowest_empty_state_shares": {"O": 0.5, "Si": 0.01, "Hf": 0.41, "Ge": 0.06, "Sr": 0.02}, "threshold_shift_V": -0.836, "largest_force_left_eV_per_angstrom": 0.093, "dopants": {"Ge": {"effective_coordination_number": 4.13, "oxygen_bond_angstrom": 1.775, "share_of_its_oxygens_on_Si": 0.35, "share_of_its_oxygens_on_Hf": 0.65}, "Sr": {"effective_coordination_number": 5.94, "oxygen_bond_angstrom": 2.576, "share_of_its_oxygens_on_Si": 0.5, "share_of_its_oxygens_on_Hf": 0.6}}, "Si_O_Si_bridges": 42, "oxygens_on_one_Si": 12, "O_O_bonds": 0}, "structure_from_the_learned_potentials": {"cell_angstrom": [10.5, 10.5, 29.0], "elements": "O O O O Si O Si O O O O O Si O O Si Si Si O Si Si O O O Si O Si O O Si O O O Si O O O O O Si Si O O Si O O O O O Si Si O O O O O O Si Si O Si O O O Si Si O O Si O O Si O Hf Hf O O O O O O O O O O O O Hf O O Hf Hf O O O Hf Hf O O Hf O Hf Hf O Hf Hf Hf Hf O O Hf O Hf O O O O O O O O O O Hf O O O O Hf Hf Hf Hf O O O O Hf O Hf O O Hf O O O O O O O Ge O O O Sr O Sr Ge Ge Ge O Sr Sr O O", "tags": "01001111001000010100011011110001001000001110110010001011111100011010110121211222221112211222122211121112112111222212111121112122211212222221211111111111111111111111", "positions_angstrom": [[7.958, 3.794, 7.832], [6.258, 8.523, 10.201], [5.118, 6.359, 5.532], [9.864, 5.05, 6.281], [2.856, 9.845, 9.652], [0.819, 2.938, 9.99], [4.416, 4.149, 10.537], [7.248, 2.057, 12.325], [9.252, 0.925, 7.983], [0.346, 1.408, 5.85], [8.465, 2.83, 14.528], [6.62, 9.999, 7.846], [1.799, 3.466, 8.794], [5.679, 4.941, 7.62], [5.818, 0.955, 5.673], [1.361, 8.364, 11.728], [1.825, 1.175, 6.528], [6.247, 8.412, 11.818], [1.164, 7.209, 6.738], [4.845, 2.131, 6.223], [5.746, 4.946, 5.988], [5.906, 3.853, 9.872], [9.07, 0.303, 13.004], [1.703, 10.051, 6.533], [1.044, 1.419, 10.533], [4.734, 8.056, 12.341], [8.448, 6.228, 12.284], [7.917, 4.672, 12.519], [5.318, 7.782, 7.861], [0.31, 5.913, 7.312], [3.46, 8.271, 6.187], [4.149, 3.086, 11.733], [8.858, 8.914, 9.012], [5.643, 9.071, 8.795], [2.612, 9.16, 11.077], [2.117, 8.838, 8.612], [7.311, 4.863, 5.523], [4.976, 3.59, 5.471], [1.847, 2.175, 7.816], [2.095, 8.552, 7.013], [9.521, 7.503, 9.655], [10.086, 10.136, 15.658], [7.979, 0.466, 10.422], [9.296, 1.217, 6.354], [9.661, 6.574, 13.252], [3.246, 3.905, 9.424], [4.357, 10.012, 9.112], [9.771, 6.56, 8.338], [8.656, 6.561, 10.668], [6.4, 3.652, 8.304], [5.002, 7.804, 6.261], [8.697, 2.614, 5.777], [0.297, 7.94, 10.585], [8.28, 0.032, 5.804], [10.477, 0.278, 10.106], [6.673, 9.885, 12.441], [4.274, 5.646, 11.242], [9.09, 0.006, 9.314], [7.781, 0.566, 12.037], [2.159, 7.034, 12.286], [6.719, 10.214, 6.208], [3.318, 1.574, 5.95], [5.481, 2.404, 7.733], [1.073, 1.483, 12.131], [0.988, 9.38, 16.128], [8.514, 4.124, 6.335], [2.426, 0.876, 9.893], [6.064, 8.851, 5.584], [7.479, 3.327, 13.346], [7.184, 7.306, 12.561], [1.253, 4.799, 8.045], [3.791, 6.676, 12.437], [6.084, 2.329, 21.705], [8.632, 9.476, 19.409], [7.549, 2.327, 23.098], [6.082, 7.854, 16.147], [7.541, 3.93, 19.85], [0.831, 5.829, 21.708], [0.831, 9.334, 21.705], [0.834, 2.332, 21.715], [8.807, 9.342, 21.507], [3.595, 7.583, 23.464], [7.491, 0.641, 19.022], [0.658, 7.762, 15.943], [2.297, 3.959, 19.558], [6.401, 4.075, 23.527], [3.558, 9.344, 21.508], [9.117, 1.532, 15.97], [2.229, 10.048, 15.321], [3.593, 4.081, 23.474], [4.971, 7.578, 21.998], [7.553, 5.826, 23.096], [7.273, 7.804, 19.323], [1.156, 7.582, 23.517], [8.809, 2.33, 21.516], [4.965, 0.58, 21.997], [3.431, 2.27, 19.328], [8.03, 3.289, 17.324], [6.621, 5.573, 18.163], [10.215, 0.582, 22.0], [2.265, 0.717, 19.505], [5.608, 7.507, 18.052], [3.164, 9.475, 19.377], [6.406, 7.577, 23.523], [3.121, 5.912, 19.378], [5.83, 0.659, 17.708], [7.554, 9.331, 23.094], [2.713, 1.633, 15.525], [9.871, 0.547, 19.935], [4.153, 6.153, 17.681], [2.303, 5.829, 23.094], [6.08, 9.329, 21.708], [2.302, 2.331, 23.102], [8.841, 4.081, 23.471], [3.981, 1.14, 13.811], [1.149, 0.579, 23.526], [10.109, 3.891, 19.691], [9.358, 8.795, 17.76], [10.13, 2.0, 17.683], [4.796, 0.679, 19.759], [8.84, 0.579, 23.472], [4.362, 0.9, 16.39], [4.748, 4.248, 19.874], [8.271, 6.039, 19.508], [6.398, 0.58, 23.523], [9.297, 5.963, 17.804], [3.591, 0.582, 23.47], [1.153, 4.083, 23.529], [10.218, 7.582, 21.995], [8.874, 2.259, 19.324], [0.491, 7.517, 18.152], [10.217, 4.079, 22.003], [9.832, 7.496, 19.902], [8.808, 5.832, 21.511], [8.845, 7.583, 23.464], [3.561, 5.827, 21.511], [2.302, 9.334, 23.092], [3.558, 2.334, 21.516], [4.965, 4.076, 22.002], [1.483, 5.736, 17.975], [6.082, 5.825, 21.712], [0.885, 3.776, 18.041], [4.57, 7.522, 19.896], [7.835, 5.595, 15.438], [0.65, 1.615, 14.678], [5.928, 3.545, 13.914], [0.788, 9.277, 12.958], [1.525, 9.307, 17.699], [3.839, 6.212, 13.953], [6.143, 4.001, 18.811], [7.383, 0.603, 16.349], [2.403, 2.576, 17.354], [5.335, 2.671, 18.009], [8.505, 8.038, 15.385], [3.249, 3.459, 14.638], [4.572, 9.392, 14.798], [0.32, 0.47, 13.353], [4.366, 2.788, 13.429], [8.787, 4.708, 16.525], [10.467, 4.26, 16.165], [1.191, 5.807, 14.481], [5.369, 5.359, 15.561], [4.715, 9.368, 17.979], [2.051, 7.695, 19.537]]}, "structure_after_r2SCAN": {"cell_angstrom": [10.5, 10.5, 29.0], "elements": "O O O O Si O Si O O O O O Si O O Si Si Si O Si Si O O O Si O Si O O Si O O O Si O O O O O Si Si O O Si O O O O O Si Si O O O O O O Si Si O Si O O O Si Si O O Si O O Si O Hf Hf O O O O O O O O O O O O Hf O O Hf Hf O O O Hf Hf O O Hf O Hf Hf O Hf Hf Hf Hf O O Hf O Hf O O O O O O O O O O Hf O O O O Hf Hf Hf Hf O O O O Hf O Hf O O Hf O O O O O O O Ge O O O Sr O Sr Ge Ge Ge O Sr Sr O O", "tags": "01001111001000010100011011110001001000001110110010001011111100011010110121211222221112211222122211121112112111222212111121112122211212222221211111111111111111111111", "positions_angstrom": [[7.958, 3.794, 7.832], [6.273, 8.48, 10.161], [5.118, 6.359, 5.532], [9.864, 5.05, 6.281], [2.853, 9.844, 9.658], [0.901, 2.928, 10.06], [4.406, 4.144, 10.422], [7.061, 2.002, 12.168], [9.252, 0.925, 7.983], [0.346, 1.408, 5.85], [8.353, 2.882, 14.27], [6.62, 9.999, 7.846], [1.799, 3.466, 8.794], [5.679, 4.941, 7.62], [5.818, 0.955, 5.673], [1.307, 8.285, 11.613], [1.825, 1.175, 6.528], [6.216, 8.361, 11.765], [1.164, 7.209, 6.738], [4.845, 2.131, 6.223], [5.746, 4.946, 5.988], [5.923, 3.836, 9.86], [8.963, 0.368, 12.932], [1.703, 10.051, 6.533], [1.062, 1.383, 10.597], [4.693, 8.004, 12.244], [8.364, 6.142, 12.133], [7.757, 4.614, 12.229], [5.318, 7.782, 7.861], [0.31, 5.913, 7.312], [3.46, 8.271, 6.187], [4.008, 3.066, 11.556], [8.858, 8.914, 9.012], [5.643, 9.071, 8.795], [2.565, 9.157, 11.074], [2.117, 8.838, 8.612], [7.311, 4.863, 5.523], [4.976, 3.59, 5.471], [1.847, 2.175, 7.816], [2.095, 8.552, 7.013], [9.476, 7.496, 9.609], [10.048, 9.966, 15.129], [7.93, 0.432, 10.358], [9.296, 1.217, 6.354], [9.613, 6.393, 13.067], [3.281, 3.933, 9.276], [4.357, 10.012, 9.112], [9.771, 6.56, 8.338], [8.547, 6.571, 10.555], [6.4, 3.652, 8.304], [5.002, 7.804, 6.261], [8.697, 2.614, 5.777], [0.308, 7.838, 10.444], [8.28, 0.032, 5.804], [10.467, 0.292, 10.097], [6.611, 9.833, 12.386], [4.294, 5.641, 11.101], [9.091, 0.003, 9.306], [7.687, 0.538, 11.959], [2.129, 6.948, 12.096], [6.719, 10.214, 6.208], [3.318, 1.574, 5.95], [5.481, 2.404, 7.733], [1.065, 1.291, 12.192], [0.942, 9.217, 15.7], [8.514, 4.124, 6.335], [2.431, 0.87, 9.9], [6.064, 8.851, 5.584], [7.327, 3.315, 13.11], [7.154, 7.261, 12.51], [1.253, 4.799, 8.045], [3.749, 6.625, 12.29], [5.935, 2.226, 21.314], [8.532, 9.366, 19.011], [7.4, 2.224, 22.706], [6.013, 7.754, 15.824], [7.382, 3.809, 19.487], [0.682, 5.727, 21.317], [0.683, 9.231, 21.313], [0.685, 2.23, 21.323], [8.658, 9.24, 21.116], [3.446, 7.48, 23.072], [7.369, 0.533, 18.657], [0.614, 7.612, 15.568], [2.137, 3.854, 19.218], [6.252, 3.972, 23.136], [3.409, 9.241, 21.117], [8.988, 1.547, 15.655], [2.087, 9.977, 14.816], [3.445, 3.978, 23.083], [4.822, 7.475, 21.607], [7.405, 5.723, 22.705], [7.196, 7.684, 18.928], [1.008, 7.479, 23.125], [8.661, 2.227, 21.124], [4.816, 0.477, 21.606], [3.276, 2.165, 18.93], [7.962, 3.188, 16.936], [6.518, 5.461, 17.784], [10.066, 0.48, 21.608], [2.136, 0.599, 19.119], [5.523, 7.414, 17.715], [3.068, 9.38, 18.983], [6.258, 7.474, 23.132], [2.986, 5.815, 19.004], [5.715, 0.578, 17.355], [7.405, 9.228, 22.702], [2.547, 1.579, 15.232], [9.738, 0.442, 19.554], [4.043, 6.068, 17.335], [2.155, 5.727, 22.702], [5.932, 9.226, 21.317], [2.153, 2.228, 22.711], [8.692, 3.978, 23.08], [3.949, 1.086, 13.603], [1.001, 0.477, 23.135], [9.914, 3.857, 19.322], [9.321, 8.761, 17.351], [10.011, 1.893, 17.382], [4.658, 0.593, 19.372], [8.692, 0.476, 23.081], [4.121, 0.792, 16.186], [4.594, 4.161, 19.485], [8.189, 5.896, 19.103], [6.249, 0.477, 23.131], [9.185, 5.892, 17.377], [3.443, 0.48, 23.079], [1.004, 3.981, 23.137], [10.07, 7.48, 21.604], [8.717, 2.147, 18.974], [0.407, 7.428, 17.762], [10.069, 3.976, 21.611], [9.72, 7.386, 19.493], [8.659, 5.729, 21.12], [8.697, 7.481, 23.073], [3.412, 5.724, 21.12], [2.154, 9.231, 22.701], [3.41, 2.232, 21.125], [4.817, 3.973, 21.611], [1.371, 5.637, 17.606], [5.933, 5.722, 21.32], [0.726, 3.699, 17.713], [4.441, 7.434, 19.518], [7.702, 5.497, 15.053], [0.475, 1.614, 14.62], [5.795, 3.531, 13.701], [0.541, 9.097, 12.768], [1.513, 9.204, 17.243], [3.747, 6.118, 13.783], [5.993, 3.915, 18.453], [7.258, 0.538, 15.98], [2.251, 2.52, 17.03], [5.233, 2.59, 17.618], [8.419, 7.898, 15.014], [3.084, 3.394, 14.374], [4.53, 9.363, 14.562], [0.208, 0.258, 13.4], [4.268, 2.734, 13.226], [8.685, 4.616, 16.108], [10.365, 4.145, 15.816], [1.183, 5.574, 14.187], [5.287, 5.288, 15.326], [4.661, 9.265, 17.622], [1.93, 7.617, 19.149]]}, "run_times": ["melt and quench of 2 cells with the learned potential PET-MAD, 64 runs (164 atoms): 3,518 to 6,139 s each on 4 vCPUs (AMD EPYC).", "r²SCAN relaxation, 128 runs (164 atoms): 112 to 991 s each on 16 vCPUs (AMD EPYC, Intel Xeon).", "HSE06 single point, 4 runs (164 atoms): 433 to 729 s each on 16 vCPUs (AMD EPYC, Intel Xeon)."]}